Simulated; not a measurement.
{"formula": "PdPt2Zn", "space_group": "P4/mmm", "property": "relaxed structure and formation energy", "method": {"name": "r²SCAN", "program": "our DFT code", "known_error": "On alloys and other crystals with few anions or none in our tests, it missed measured formation enthalpies by 0.05 eV per atom and volumes by 1.5% on average. Its competing phases and elements may have used any of our builds. Put on one zero, their energies agreed within 0.13 meV per atom in nine of ten, but about one magnetic run in fifty ended in another state."}, "notes": ["A learned potential took the relaxation's first steps, and DFT finished it. No distortion of lower symmetry was looked for, except any that an order of spins or orbitals brings, so the crystal may be unstable against one.", "The values with spin–orbit coupling rest on a further run, with no atom moved. All the others leave it out. In our tests on six compounds, our DFT code and VASP differed by 0.01 eV per atom on average in the coupling's effect on the formation energy.", "The hull is built from a list of measured and predicted phases of these elements, in the same method. Most of those were relaxed by a learned potential and then loosely by DFT, which in a few left the potential's cell as it was.", "In our tests the cohesive energies of 22 transition metals missed by 0.4 eV per atom on average, and a compound carries its elements' errors in proportion.", "The states at the Fermi level are averaged over about 0.1 eV.", "The formation energy is relative to fcc Pd (ferromagnetic in r²SCAN, unlike the real metal; the moments lower that metal by about 10 meV per Pd atom), fcc Pt and hcp Zn.", "Our list of phases has no other structure of this formula, so none was compared."], "values": {"formation_energy_eV_per_atom": -0.348, "energy_above_hull_meV_per_atom": 25, "cohesive_energy_eV_per_atom": 4.58, "band_gap_eV": 0.0, "states_at_fermi_level_per_eV_per_atom": 0.65, "unenhanced_sommerfeld_coefficient_mJ_per_K2_per_mol_of_atoms": 1.52, "density_g_per_cm3": 15.94, "volume_Å3_per_atom": 14.63, "magnetic_order": "none", "formation_energy_with_spin_orbit_eV_per_atom": -0.327, "band_gap_with_spin_orbit_eV": 0.0, "states_at_fermi_level_with_spin_orbit_per_eV_per_atom": 0.67, "dimensions_of_bonding": 3, "is_polar": false, "nearest_neighbours_Å": {"Pt–Zn": 2.65, "Pd–Pd": 2.78}, "neighbours": {"Pd": "4 Pd at 2.78 Å and 8 Pt at 2.81 Å [cuboctahedron]", "Pt": "4 Zn at 2.65 Å, 4 Pt at 2.78 Å and 4 Pd at 2.81 Å [cuboctahedron]", "Zn": "8 Pt at 2.65 Å and 4 Zn at 2.78 Å [cuboctahedron]"}, "shortest_distances_of_other_pairs_Å": {"Pd–Zn": 3.79}, "lowest_mixture_of_other_formulas": [{"formula": "PdPt12Zn3", "space_group": "P4/mmm", "share_of_atoms": 0.444, "formation_energy_eV_per_atom": -0.296, "structure_is_from": "Alexandria"}, {"formula": "Pd2Zn", "space_group": "Pnma", "share_of_atoms": 0.333, "formation_energy_eV_per_atom": -0.48, "structure_is_from": "the Materials Project"}, {"formula": "Pt3Zn", "space_group": "Pm-3m", "share_of_atoms": 0.222, "formation_energy_eV_per_atom": -0.364, "structure_is_from": "the Materials Project"}], "energy_above_that_mixture_meV_per_atom": 25}, "structure": {"cell": {"a": 2.78, "c": 7.576}, "sites": [["Pd", "1a", 0, 0, 0], ["Pt", "2h", 0.5, 0.5, 0.2657], ["Zn", "1b", 0, 0, 0.5]], "relaxed_in": "r²SCAN", "before_relaxation": {"source": "a calculated one from the Alexandria database", "space_group": "P4/mmm", "cell": {"a": 2.797, "c": 7.689}, "sites": [["Pd", "1a", 0, 0, 0], ["Pt", "2h", 0.5, 0.5, 0.264], ["Zn", "1b", 0, 0, 0.5]]}}, "notes_on_the_results": {"notes": ["No lower state came from starting with parallel or opposed spins."]}, "run_times": {"relaxation_and_ground_state": ["The learned potential PET-MAD, first guess at the structure, which DFT may not use (4 atoms): 9 s on 4 vCPUs (AMD EPYC).", "Our DFT code, r²SCAN single point, 17 runs: from 3 s (4 atoms, 648 k-points, light settings) to 12 s (8 atoms, 400 k-points, spin-polarised, light settings) on 4 vCPUs (AMD EPYC), summing to 1.8 min.", "Our DFT code, r²SCAN relaxation (4 atoms, 845 k-points, 5 steps): 7 s on 4 vCPUs (AMD EPYC).", "Our DFT code, r²SCAN relaxation (4 atoms, 3,468 k-points, 5 steps): 10 s on 16 vCPUs (Intel Xeon).", "Our DFT code, r²SCAN single point with band energies (4 atoms, 726 k-points, bands at 333 k-points): 6 s on 4 vCPUs (AMD EPYC).", "Our DFT code, r²SCAN single point with density of states (4 atoms, 2,250 k-points): 9 s on 4 vCPUs (AMD EPYC).", "Our DFT code, r²SCAN+SOC single point with density of states (4 atoms, 2,250 k-points): 11 s on 16 vCPUs (AMD EPYC).", "Together these used 15 vCPU-minutes."]}}